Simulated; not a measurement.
{"title": "Sb(CH₃)₃(g) → Sb(CH₃)₂* + CH₃*, at the two atoms of one dimer (bare Si and bare Si) on otherwise Cl-covered Si(001)-2×1", "sort": "dissociative adsorption", "process": "epitaxy on Si from the vapour, or its doping, pretreatment or contamination", "equation": "Sb(CH₃)₃(g) → Sb(CH₃)₂* + CH₃*", "surface": "Cl-covered Si(001)-2×1: rows of dimers, eight to a cell. Each dangling bond bears Cl, except at the reacting site. The site is the two atoms of one dimer (Si and Si), which are bare. What it costs to uncover a site isn't counted. In the equation, * marks a group on the surface.", "molecules": ["trimethylantimony"], "series": [{"series": "dissociative adsorption, as the reaction changes (crystal: Si; face: (001)-2×1; cover of the other sites: Cl; at the two atoms of one dimer (bare Si and bare Si))", "what_changes": "the reaction", "here": "Sb(CH₃)₃(g) → Sb(CH₃)₂* + CH₃*"}, {"series": "dissociative adsorption, as the cover of the other sites changes (reaction: Sb(CH₃)₃(g) → Sb(CH₃)₂* + CH₃*; crystal: Si; face: (001)-2×1; at the two atoms of one dimer (bare Si and bare Si))", "what_changes": "the cover of the other sites", "here": "Cl"}], "method": {"slab": "The slab has 7 atomic layers, and was built at the bulk's r²SCAN+rVV10 lattice constants. Its lowest two layers are held, as is the underside's ending of H. The top's reconstruction and cover were chosen, and weren't tested against others. For this record DFT relaxed all but the 64 held atoms of the slab's 158 (Si₁₁₂H₃₂Cl₁₄), in a periodic cell of 15.37 by 15.37 Å at 90° (2.36 nm²) that is 27.5 Å high. Any DFT that went into making the slab beforehand, as for its lattice constants, was done in our DFT code, another plane-wave PAW code.", "dft": "Plane-wave PAW DFT in VASP 6.6.1, with a cutoff of 500 eV, the single k-point (0.25, 0.25), Gaussian smearing of 0.02 eV and a dipole correction. Each gas is one molecule in a box, at the same cutoff. The PAW datasets are VASP's C_GW_new, Cl_h, H_GW, Sb_GW and Si, whose projectors are applied in real space on slabs. Structures were converged on r²SCAN+rVV10's own forces, to 0.03 eV/Å unless a doubt says otherwise, by our optimiser, in which a learned potential only chooses the next point, or for some of this step's minima by a preconditioned L-BFGS on DFT's forces alone. Each energy is then a single point from a fresh start, with its total moment held at a whole number. Where a closed shell on a slab had orbitals that polarise easily, or a narrow gap, a start with opposed moments was tried too, and a triplet if that won, if the gap was narrow or, in r²SCAN+rVV10, if one atom had filled and empty levels close together. A molecule with a small gap was tried at other total moments. Other methods began from r²SCAN+rVV10's moments, and on a slab kept an open shell's total. The lowest state is given, and that search can miss a lower one. The values in HSE06-D3(BJ), rev-vdW-DF2 and RPBE are such single points on r²SCAN+rVV10's structures, and not those methods' own minima or saddles. RPBE has no dispersion term, so can put a state that dispersion binds, as it does a large adsorbed molecule, far too high. Short launches in RPBE start each run, seed its spins, and print the charges of r²SCAN+rVV10's orbitals, which they then hold still. Their energies and forces, of which VASP can warn, aren't used.", "search": "Paths were searched with the potential PET-MAD (PET-MAD-S 1.6, learned from r²SCAN without spin), with D3(BJ) added. From 2 choices of reacting atoms it relaxed 112 poses with the bonds half made, tried to climb from 16 of them to saddles, and drove the bonds from 10 other starts, and found 11 paths, repeats included. 3 of the lowest paths were then tried in DFT. The record gives one that runs downhill from the gas if there is one, and otherwise the lowest, preferring those without side reactions. Each saddle has a negative curvature in DFT, and was followed down on both sides. A lower path, or another reaction altogether, may exist. Any barrier between the gas and the path's start wasn't searched for in DFT.", "zero_point_terms": "They are harmonic, from the vibrations of 19 atoms at and around the reacting bonds, with all the others held. Each is for r²SCAN+rVV10's own states, and needn't suit a method whose value is between others. DFT's are from central differences of 0.03 Å, which soften the turning of an X–H, so that a free H₂'s or HF's reads up to about 200i cm⁻¹. "}, "known_errors": ["This sort of step missed our check against measurements. Against 3 measured activation energies of hydrides' and HCl's sticking on Si(001) and Ge(001), with zero-point terms added and the lowest of our mechanisms for each, r²SCAN+rVV10 was off by 0.33 eV on average (98% of their mean size), and too low in each. On the same structures the error was 0.26 eV (77%) in HSE06-D3(BJ), 0.21 eV (62%) in rev-vdW-DF2, 0.19 eV (57%) in RPBE. An apparent activation energy of sticking is only a rough measure of the saddle's energy from the gas. These checks, and any counts of repeated searches, are from calculations in our DFT code, another code. On our DFT code's structures for 81 cases, VASP's barriers and energies differed from that code's by a mean 0.016 eV in r²SCAN+rVV10 (1.4% of their mean size), by 0.009 eV or less in HSE06-D3(BJ) and RPBE (under 1%), and by 0.031 eV in rev-vdW-DF2 (3%). In the 38 quickest of 64 cases that were repeated whole, r²SCAN+rVV10's values differed by a median 0.013 eV (1%). But three of those searches ended with another path or site, and had values up to fourfold, or 1.5 eV, apart.", "In 94 random steps of this kind, a second search with two to four times the tries found a path more than 0.1 eV lower, or one with no barrier, in 6, where barriers averaged 1.0 eV. Six slower ones hadn't ended, and neither search can find a mechanism that wasn't among its routes.", "In our DFT code, a finer k-mesh moved barriers and reaction energies by under 0.01 eV on average (under 1%), and by 0.17 eV at most.", "Energies are electronic ones, extrapolated to no smearing, with no zero-point, thermal or entropy terms and no spin–orbit coupling. They hold for this slab and coverage, and the slab's size wasn't varied for this case."], "doubts": ["Some of these results are doubtful; see the notes after them."], "reacting_bonds": {"site_and_mechanism": "Sb(CH₃)₂ goes to a surface Si atom and CH₃ to the other", "bonds_to_form": ["Sb159–Si11", "C160–Si12"], "bonds_to_break": ["Sb159–C160"]}, "outcome": "One saddle was found on the path.", "values": [{"quantity": "barrier", "definition": "The energy of the saddle less that of the adsorbed complex. The path itself starts 0.89 eV above the latter, and no barrier between those two was calculated.", "eV": {"r²SCAN+rVV10": 1.02, "HSE06-D3(BJ)": 1.14, "rev-vdW-DF2": 0.9, "RPBE": 0.7}, "agreement": "The slab's 3 methods with dispersion span 0.24 eV, or 24% of r²SCAN+rVV10's value.", "zero_point_term_to_add_eV": {"r²SCAN+rVV10": -0.06}}, {"quantity": "saddle's energy from the gas", "definition": "The energy of the saddle less that of the reactants apart. It's negative where the saddle lies below the gas's level.", "eV": {"r²SCAN+rVV10": -0.67, "HSE06-D3(BJ)": -0.79, "rev-vdW-DF2": -0.67, "RPBE": 0.21}, "agreement": "The slab's 3 methods with dispersion agree on the sign, and span 0.12 eV, or 18% of r²SCAN+rVV10's value. RPBE, without dispersion, has the opposite sign to r²SCAN+rVV10.", "zero_point_term_to_add_eV": {"r²SCAN+rVV10": 0.02}}, {"quantity": "reverse barrier", "definition": "The energy of the saddle less that of intermediate 1.", "eV": {"r²SCAN+rVV10": 2.42, "HSE06-D3(BJ)": 2.5, "rev-vdW-DF2": 2.23, "RPBE": 1.88}, "agreement": "The slab's 3 methods with dispersion span 0.27 eV, or 11% of r²SCAN+rVV10's value.", "zero_point_term_to_add_eV": {"r²SCAN+rVV10": -0.05}}, {"quantity": "adsorption energy", "definition": "The energy of the adsorbed complex less that of the reactants apart. It's negative where the gas binds. In that state Si11–Sb159 formed already, though none of the step's bonds has parted. Only places near the reacting sites were searched.", "eV": {"r²SCAN+rVV10": -1.69, "HSE06-D3(BJ)": -1.94, "rev-vdW-DF2": -1.57, "RPBE": -0.49}, "agreement": "The slab's 3 methods with dispersion agree on the sign, and span 0.37 eV, or 22% of r²SCAN+rVV10's value. RPBE, without dispersion, has the same sign as r²SCAN+rVV10.", "zero_point_term_to_add_eV": {"r²SCAN+rVV10": 0.07}}, {"quantity": "reaction energy", "definition": "The energy of the path's end less that of the reactants apart. It's negative where the step releases energy. The product is the minimum in which this path ends, and may not be the lowest.", "eV": {"r²SCAN+rVV10": -2.97, "HSE06-D3(BJ)": -3.15, "rev-vdW-DF2": -2.77, "RPBE": -1.54}, "agreement": "The slab's 3 methods with dispersion agree on the sign, and span 0.38 eV, or 13% of r²SCAN+rVV10's value. RPBE, without dispersion, has the same sign as r²SCAN+rVV10.", "zero_point_term_to_add_eV": {"r²SCAN+rVV10": 0.09}}, {"quantity": "reaction energy to the lowest product found", "definition": "The same equation's energy, to the lowest product of a separate search over sites and conformers, which a learned potential proposed and DFT relaxed. No path to that product was calculated. This case's series take this value. Its route or site, before it relaxed: Sb(CH₃)₂ goes to a surface Si atom and CH₃ to the other. In it Si11 is bonded to C160, Si27, Si23 and Si12; Si12 is bonded to Si24, Si28, Si11 and Sb159; Sb159 is bonded to C164, C168 and Si12; C160 is bonded to H163, H161, H162 and Si11.", "eV": {"r²SCAN+rVV10": -3.08, "HSE06-D3(BJ)": -3.29, "rev-vdW-DF2": -2.9, "RPBE": -1.66}, "agreement": "The slab's 3 methods with dispersion agree on the sign, and span 0.39 eV, or 13% of r²SCAN+rVV10's value. RPBE, without dispersion, has the same sign as r²SCAN+rVV10."}], "rate_constants": {"about": "log₁₀ of rates in s⁻¹ over one saddle at one site, by harmonic transition-state theory. Each takes its method's energies, and r²SCAN+rVV10's quantum vibrations of the atoms that the zero-point terms cover, with those under 50 cm⁻¹ raised to that. The spread is that of the methods with dispersion. It isn't the whole error, since tunnelling, other paths, anharmonic motion and the other atoms' entropy are left out. None is given where a barrier is too low for the theory, or from a molecule that the method binds by under 3kT. They haven't been checked against measurements, and aren't rates of growth or etching.", "tables": [{"of": "From the gas over the saddle. It's for a free site and an ideal gas at 1 Torr, and holds while adsorbed molecules mostly desorb again. None is given where they would mostly fill the site.", "rates": [{"celsius": 600, "log10_per_second": {"r²SCAN+rVV10": 3.9, "HSE06-D3(BJ)": null, "rev-vdW-DF2": 3.9, "RPBE": -1.2}}, {"celsius": 800, "log10_per_second": {"r²SCAN+rVV10": 3.3, "HSE06-D3(BJ)": 3.9, "rev-vdW-DF2": 3.3, "RPBE": -0.8}, "spread_in_decades": 0.6}, {"celsius": 1000, "log10_per_second": {"r²SCAN+rVV10": 3.0, "HSE06-D3(BJ)": 3.5, "rev-vdW-DF2": 3.0, "RPBE": -0.5}, "spread_in_decades": 0.5}]}, {"of": "From the adsorbed complex over the saddle. The molecule can desorb instead, so this doesn't rank gases by how readily they react.", "rates": [{"celsius": 400, "log10_per_second": {"r²SCAN+rVV10": 5.3, "HSE06-D3(BJ)": 4.4, "rev-vdW-DF2": 6.2, "RPBE": 7.7}, "spread_in_decades": 1.8}, {"celsius": 600, "log10_per_second": {"r²SCAN+rVV10": 7.0, "HSE06-D3(BJ)": 6.3, "rev-vdW-DF2": 7.7, "RPBE": 8.8}, "spread_in_decades": 1.4}, {"celsius": 800, "log10_per_second": {"r²SCAN+rVV10": 8.0, "HSE06-D3(BJ)": 7.5, "rev-vdW-DF2": 8.6, "RPBE": 9.6}, "spread_in_decades": 1.1}, {"celsius": 1000, "log10_per_second": {"r²SCAN+rVV10": 8.8, "HSE06-D3(BJ)": 8.3, "rev-vdW-DF2": 9.3, "RPBE": 10.1}, "spread_in_decades": 1.0}]}, {"of": "Backwards from intermediate 1 over the saddle.", "rates": [{"celsius": 400, "log10_per_second": {"r²SCAN+rVV10": -4.9, "HSE06-D3(BJ)": -5.5, "rev-vdW-DF2": -3.5, "RPBE": -0.9}, "spread_in_decades": 2.0}, {"celsius": 600, "log10_per_second": {"r²SCAN+rVV10": -0.8, "HSE06-D3(BJ)": -1.3, "rev-vdW-DF2": 0.3, "RPBE": 2.3}, "spread_in_decades": 1.6}, {"celsius": 800, "log10_per_second": {"r²SCAN+rVV10": 1.8, "HSE06-D3(BJ)": 1.4, "rev-vdW-DF2": 2.7, "RPBE": 4.3}, "spread_in_decades": 1.3}, {"celsius": 1000, "log10_per_second": {"r²SCAN+rVV10": 3.5, "HSE06-D3(BJ)": 3.2, "rev-vdW-DF2": 4.3, "RPBE": 5.7}, "spread_in_decades": 1.1}]}]}, "notes": ["Where two minima follow each other on the path, the saddle between them wasn't located. They can differ in conformation or in bonding.", "The first search's path had its top at -0.67 eV from the reactants apart in r²SCAN+rVV10, and a saddle at which none of the step's bonds was clearly changing. So the search was repeated from another seed. That gave a path whose saddles and end reach -0.66 eV, and whose last energy, with any further reactions, is -2.97 eV. It was less sound or not clearly better, so this record gives the first. The first's last energy is -2.97 eV.", "HSE06-D3(BJ)'s exact exchange is on VASP's coarser grid (PRECFOCK = Fast). "], "states": {"about": "All of these are r²SCAN+rVV10's, unless a key names another method. An atom's number is its place in the cell, and a bonded neighbour is any atom within about 1.3 times the sum of the covalent radii, which at a saddle can be a mere contact. Energies count from the surface before the step, with any arriving gas far away. An imaginary wavenumber is from DFT's curvature along a direction that the optimiser's model gave, so its size is roughly a lower limit. A slab's gap and edges are those of the whole thin slab at its k-points, surface states and underside included, so they aren't the material's own. Those points omit Γ, so they can overstate even the slab's gap, and serve only to compare states. Where a molecule has no bound empty level, its LUMO is a state of its box. The dipole is the whole cell's, and is positive where its positive end is on top. Bader's charges are left out where their basins were doubtful, and on a slab with covalent bonds between like atoms, where their signs can mislead. Hirshfeld's are on another scale, and are usually several times smaller. ", "in_order": [{"state": "the surface before the step", "is": "a minimum", "bonded_neighbours_Å": {"Si11": "Si12 2.30, Si27 2.38, Si23 2.38", "Si12": "Si11 2.30, Si28 2.33, Si24 2.33"}, "hirshfeld_charges_e": {"Si11": -0.05, "Si12": 0.1}, "gap_eV": {"r²SCAN+rVV10": 1.16, "HSE06-D3(BJ)": 1.56}, "band_edges_from_the_vacuum_eV": {"r²SCAN+rVV10": {"highest_filled": -6.06, "lowest_empty": -4.9}, "HSE06-D3(BJ)": {"highest_filled": -6.31, "lowest_empty": -4.75}}, "dipole_e_Å": -1.1}, {"state": "the arriving gas", "is": "a molecule of SbC₃H₉", "lengths_Å": {"Sb159–C160": 2.17}, "bonded_neighbours_Å": {"Sb159": "C164 2.17, C168 2.17, C160 2.17", "C160": "H163 1.09, H161 1.09, H162 1.09, Sb159 2.17"}, "hirshfeld_charges_e": {"Sb159": 0.3, "C160": -0.2}, "homo_lumo_gap_eV": {"r²SCAN+rVV10": 5.34, "HSE06-D3(BJ)": 5.56}}, {"state": "the adsorbed complex", "is": "a minimum off the path, the lowest that was found with the gas whole, which may lie at another site", "energy_eV": -1.69, "lengths_Å": {"Sb159–C160": 2.13, "Sb159–Si11": 2.66, "Sb159–Si12": 3.73}, "bonded_neighbours_Å": {"Si11": "Si23 2.38, Si27 2.39, Si12 2.43, Sb159 2.66", "Si12": "Si28 2.38, Si24 2.39, Si11 2.43", "Sb159": "C160 2.13, C168 2.13, C164 2.14, Si11 2.66", "C160": "H163 1.09, H161 1.09, H162 1.09, Sb159 2.13"}, "hirshfeld_charges_e": {"Si11": 0.02, "Si12": -0.1, "Sb159": 0.48, "C160": -0.18}, "gap_eV": {"r²SCAN+rVV10": 1.33, "HSE06-D3(BJ)": 1.72}, "dipole_e_Å": -0.21}, {"state": "the path's start", "is": "a minimum", "energy_eV": -0.8, "lengths_Å": {"Sb159–Si11": 5.41, "C160–Si12": 2.05, "Sb159–C160": 2.43}}, {"state": "the saddle", "is": "a saddle", "energy_eV": -0.67, "lengths_Å": {"Sb159–Si11": 4.37, "C160–Si12": 1.95, "Sb159–C160": 2.61}, "angles_deg": {"C160–Sb159–Si11": 52, "Sb159–C160–Si12": 134}, "bonded_neighbours_Å": {"Si11": "Si23 2.38, Si27 2.38, Si12 2.41", "Si12": "C160 1.95, Si28 2.35, Si24 2.35, Si11 2.41", "Sb159": "C164 2.15, C168 2.15, C160 2.61", "C160": "H163 1.09, H161 1.10, H162 1.10, Si12 1.95, Sb159 2.61"}, "hirshfeld_charges_e": {"Si11": -0.11, "Si12": 0.09, "Sb159": 0.53, "C160": -0.18}, "gap_eV": {"r²SCAN+rVV10": 0.9, "HSE06-D3(BJ)": 1.26}, "dipole_e_Å": 0.16}, {"state": "intermediate 1", "is": "a minimum", "energy_eV": -3.08, "lengths_Å": {"Sb159–Si11": 2.64, "C160–Si12": 1.88, "Sb159–C160": 4.61}, "bonded_neighbours_Å": {"Si11": "Si23 2.37, Si27 2.37, Si12 2.43, Sb159 2.64", "Si12": "C160 1.88, Si28 2.36, Si24 2.37, Si11 2.43", "Sb159": "C164 2.16, C168 2.17, Si11 2.64", "C160": "H162 1.09, H161 1.09, H163 1.09, Si12 1.88"}, "hirshfeld_charges_e": {"Si11": 0.0, "Si12": 0.13, "Sb159": 0.25, "C160": -0.21}, "gap_eV": {"r²SCAN+rVV10": 1.72, "HSE06-D3(BJ)": 2.16}, "dipole_e_Å": -0.68}, {"state": "the path's end", "is": "a minimum", "energy_eV": -2.97, "lengths_Å": {"Sb159–Si11": 2.66, "C160–Si12": 1.88, "Sb159–C160": 4.23}, "bonded_neighbours_Å": {"Si11": "Si27 2.38, Si23 2.39, Si12 2.44, Sb159 2.66", "Si12": "C160 1.88, Si24 2.36, Si28 2.36, Si11 2.44", "Sb159": "C164 2.17, C168 2.18, Si11 2.66", "C160": "H161 1.09, H162 1.09, H163 1.09, Si12 1.88"}, "hirshfeld_charges_e": {"Si11": 0.0, "Si12": 0.12, "Sb159": 0.26, "C160": -0.21}, "gap_eV": {"r²SCAN+rVV10": 1.74, "HSE06-D3(BJ)": 2.18}, "dipole_e_Å": -0.71}]}, "structures": {"about": "Positions in Å of the reacting groups and the atoms that hold them, with the vacuum along +z. The slab is periodic in its plane, so two bonded atoms may be printed a cell apart. The minima and saddles are r²SCAN+rVV10's.", "the path's start": "Si11 8.25 7.69 15.31; Si12 10.63 7.69 14.89; Si23 7.81 5.88 13.81; Si24 11.41 5.78 13.73; Si27 7.81 9.49 13.81; Si28 11.41 9.60 13.74; Sb159 12.12 7.48 19.08; C160 11.53 7.63 16.74; H161 11.16 8.61 17.05; H162 10.97 6.73 17.01; H163 12.58 7.53 16.48; C164 10.28 8.46 19.62; H165 9.43 7.85 19.31; H166 10.26 8.57 20.71; H167 10.22 9.44 19.15; C168 13.30 9.28 19.14; H169 12.91 9.91 19.94; H170 14.34 9.03 19.32; H171 13.22 9.81 18.19", "the saddle": "Si11 8.30 7.68 15.27; Si12 10.67 7.69 14.89; Si23 7.81 5.87 13.80; Si24 11.41 5.78 13.72; Si27 7.81 9.50 13.81; Si28 11.41 9.60 13.73; Sb159 10.41 7.34 19.08; C160 11.41 7.67 16.69; H161 10.89 8.55 17.09; H162 11.06 6.66 16.95; H163 12.49 7.75 16.83; C164 9.30 9.17 19.16; H165 8.33 9.04 18.70; H166 9.19 9.40 20.23; H167 9.84 9.99 18.69; C168 12.24 8.22 19.79; H169 12.12 8.40 20.86; H170 13.07 7.53 19.63; H171 12.42 9.16 19.28", "the path's end": "Si11 8.42 7.72 15.17; Si12 10.85 7.68 15.04; Si23 7.80 5.83 13.84; Si24 11.41 5.79 13.75; Si27 7.80 9.59 13.84; Si28 11.43 9.58 13.76; Sb159 7.65 7.43 17.70; C160 11.76 7.61 16.68; H161 11.70 8.55 17.23; H162 11.37 6.80 17.30; H163 12.81 7.40 16.49; C164 6.27 9.08 18.02; H165 5.47 8.71 18.65; H166 6.82 9.87 18.54; H167 5.85 9.47 17.10; C168 9.25 8.54 18.68; H169 8.81 8.86 19.63; H170 10.11 7.91 18.88; H171 9.54 9.42 18.11"}, "notes_on_the_results": {"doubts": ["The path's start lies 0.89 eV above the adsorbed complex. No path up to it was converged, so a higher saddle may lie there. Or a much easier way may start from that complex.", "At the saddle none of the step's own bonds is clearly forming or breaking: each is either well beyond a bond's length or little changed by the unstable mode, in which H170 moves most. So it's either a very loose saddle or that of another motion on the way, such as a group's turning. Values that rest on it are this path's, and a better path may lie lower."]}, "run_times": ["relaxations with the learned potential PET-MAD and D3(BJ) (158 atoms): 81 s on 8 vCPUs (AMD EPYC).", "search for the step's paths with the learned potential PET-MAD and D3(BJ), 2 runs (171 atoms): 5,008 to 8,489 s each on 16 vCPUs (AMD EPYC).", "search for the lowest product with the learned potential PET-MAD and D3(BJ) (171 atoms): 466 s on 16 vCPUs (Intel Xeon 6975P-C).", "single points of a molecule or a capped cluster in HSE06-D3(BJ), ωB97M-V, r²SCAN+rVV10, in a triple-zeta basis, in PySCF, 2 runs (13 to 21 atoms): 68 to 284 s each on 8 vCPUs (AMD EPYC, Intel Xeon)."]}